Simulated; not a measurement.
{"formula": "Ce2NbReN6", "space_group": "P2_1/c", "property": "plasma frequency and Fermi velocity", "method": {"name": "r²SCAN", "program": "The DFT code and BoltzTraP2 26.3.1", "known_error": "In our tests on 28 metals, its plasma frequencies missed the measured ones by 13% in the median and were mostly too high, most of all in the magnets Fe and FeSn, at 1.7 and 2.6 times the measured."}, "notes": ["BoltzTraP2 interpolated the bands from 1729 irreducible k-points. The sums over the Fermi surface are at 300 K, without spin–orbit coupling. The plasma frequency is Drude's, unscreened. All electrons are taken to have one mean free path λ, which isn't calculated. Correlations that make electrons heavier are left out.", "Where Ce's 4f states lie at the Fermi level, their correlation can make the real velocity and plasma frequency far lower.", "The remaining notes are on the crystal's structure and ground state.", "r²SCAN leaves the 4f electron of trivalent Ce at the Fermi level, which can make an insulator a metal. A partly filled 4f shell has several states in r²SCAN, and a calculation can end in one that is up to 0.1 eV per atom above the lowest."], "structure": {"cell": {"a": 5.526, "b": 5.626, "c": 9.626, "beta": 125.03}, "sites": [["Ce", "4e", 0.2455, 0.0495, 0.7498], ["Nb", "2a", 0, 0, 0], ["Re", "2d", 0.5, 0, 0.5], ["N", "4e", 0.1609, 0.1935, 0.4582], ["N", "4e", 0.2649, 0.704, 0.457], ["N", "4e", 0.3359, 0.0198, 0.2544]], "relaxed_in": "r²SCAN", "starting_structure": "a calculated one from the Alexandria database"}, "values": {"plasma_frequency_eV": 2.62, "rms_fermi_velocity_1e5_m_per_s": 2.49, "resistivity_times_mean_free_path_1e-16_ohm_m2": 19.7, "lowest_plasma_frequency_eV": 2.36, "highest_plasma_frequency_eV": 2.77, "resistivity_times_mean_free_path_along_best_axis_1e-16_ohm_m2": 17.9, "resistivity_times_mean_free_path_along_worst_axis_1e-16_ohm_m2": 23.1}, "ground_state": {"method": "r²SCAN", "program": "dft", "energy_above_hull_meV_per_atom": 31, "magnetic_order": "none"}, "notes_on_the_results": {"notes": ["The plasma frequency is 2.77 eV at 7° from the normal to the bc plane, 2.70 along b and 2.36 at 7° from c, with a root mean square of 2.62. On their own k-mesh, these sums have 0.52 states per eV and atom at the Fermi level.", "The resistivity times λ is 17.9 × 10⁻¹⁶ Ω m² at 17° from the normal to the bc plane, 18.9 along b and 23.1 at 17° from c, with a harmonic mean of 19.7."]}, "run_times": {"this_property": ["r²SCAN single point with band energies, 8 runs (20 atoms, 200 k-points): from 16 s (bands at 320 k-points) to 70 s (bands at 865 k-points) on 16 vCPUs, summing to 5.1 min.", "BoltzTraP2, band interpolation and Boltzmann transport, 4 runs (20 atoms, 16 bands): from 4 s (88 irreducible k-points) to 14 s (1,729 irreducible k-points) on 4 vCPUs (Intel Xeon), summing to 28 s.", "Together these used 83 vCPU-minutes."]}}